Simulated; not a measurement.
{"formula": "NbMo3B4", "space_group": "Amm2", "property": "optical response and colour of a metal", "method": {"name": "r²SCAN", "program": "dft", "known_error": "In our tests on 21 metals, its reflectance near 633 nm missed the measured one by 4 percentage points in the median, but by 19 to 28 in copper, TiN and AuAl₂, and in an earlier test by 38 in VN."}, "notes": ["The spectrum is that of independent particles, without local fields or spin–orbit coupling. The free electrons' damping isn't calculated, but taken as 0.1 eV. The transitions between bands are smeared by 0.1 eV, and their lifetimes, which would smooth peaks and dips, are left out.", "A reflectance is a flat surface's at normal incidence, and the colour is that of its mirror reflection in daylight. They and ε are means over polarisations. The film is free-standing and has that mean ε, and the sunlight is AM1.5G. The sphere is far smaller than the wavelength, and a value for a range is a mean over photon energy.", "The lowest plasmon is taken as the first energy at which ε₁ rises through zero with an ε₂ under 2, or under 5 if that zero is sharp."], "values": {"unscreened_plasma_energy_of_free_electrons_eV": 5.26, "polarisation_of_plasmon_and_onset": "none, as they are those of the mean ε", "lowest_plasmon_eV": null, "interband_onset_eV": null, "reflectance_percent": {"450 nm": 49, "550 nm": 52, "633 nm": 55, "650 nm": 56}, "permittivity_at_633_nm": {"ε1": -2.1, "ε2": 19}, "interband_ε2": {"0.5 eV": 97, "0.75 eV": 61, "1 eV": 42, "1.25 eV": 32, "1.5 eV": 26, "2 eV": 19, "3 eV": 14, "5 eV": 16}, "plasmonic_quality_−ε1/ε2_at_633_nm": 0.11, "colour_CIELAB": {"L*": 78, "a*": 0, "b*": 4, "C*": 4}, "sunlight_absorbed_by_an_opaque_piece_percent": 37, "daylight_through_a_10_nm_film_percent": 24, "width_of_hyperbolic_range_eV": 0.0, "absorption_of_a_small_sphere_in_water_um2_per_um3": {"400 to 700 nm": 15, "700 to 1350 nm": 4.5}, "mean_interband_ε2_from_800_to_2500_nm": 48}, "structure": {"cell": {"a": 6.194, "b": 3.187, "c": 8.556}, "sites": [["Nb", "2a", 0, 0, 0], ["Mo", "2b", 0.5, 0, 0.0022], ["Mo", "4c", 0.2533, 0, 0.2912], ["B", "2a", 0, 0, 0.7064], ["B", "2b", 0.5, 0, 0.707], ["B", "4c", 0.2523, 0, 0.5881]], "relaxed_in": "r²SCAN", "starting_structure": "a calculated one from the Materials Project"}, "ground_state": {"method": "r²SCAN", "program": "dft", "energy_above_hull_meV_per_atom": 7, "magnetic_order": "none"}, "notes_on_the_results": {"notes": ["The free electrons' plasma energy is 5.26 eV (5.3 along a, 5.3 along b and 5.2 along c). The mean ε₁ first rises through zero at 2.27 eV, but with an ε₂ of 18 that is too damped to count as a plasmon. The mean ε has no plasmon up to 24 eV.", "Up to 8 eV, the mean ε₂ of the transitions between bands has a local peak of 18 at 4.7 eV. It is already over 1 at 0.3 eV, the lowest energy that is looked at, so no onset is given.", "At 633 nm, by axis, ε is −5.3 + 20i along a, −1.5 + 23i along b and 0.48 + 15i along c. Depending on the polarisation, it reflects 59% along a, 57% along b and 48% along c, a contrast of 11 points.", "The absorption of a small sphere of it in water has no strong, clear peak between 0.5 and 5 eV, but rises to 31 μm² per μm³ by 5 eV. The sphere's plasmon needs ε₁ near −3.5 and a small ε₂.", "From 1.94 eV to 2.99 eV, ε₁ is negative for one polarisation and positive for another, and that is the widest of several such stretches. But to count as hyperbolic it has to be larger in size than ε₂ in both, and no such range is 0.05 eV wide. Within that stretch it comes nearest at 2.36 eV, where ε is −5.3 + 18i along a, 1.6 + 18i along b and 5.0 + 17i along c."]}, "run_times": {"this_property": ["r²SCAN single point with independent-particle optics (8 atoms, 750 k-points, 86 bands, k·p interpolation between the k-points): 60 s on 4 vCPUs (AMD EPYC)."]}}